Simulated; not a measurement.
{"formula": "MgO", "space_group": "Fm-3m", "property": "an error bar on a formation energy", "method": {"name": "BEEF-vdW's ensemble, starting from the crystal as relaxed in r²SCAN", "program": "VASP 6.6.1", "settings": {"compare": "elements"}, "run_in": "BEEF-vdW", "as_run": ["Energies in BEEF-vdW, by VASP. Each spread is one standard deviation over its ensemble of functionals, with the structures and densities held.", "The crystal was relaxed again in BEEF-vdW, and its volume grew by 4.9%."], "by_quantity": ["formation energy: BEEF-vdW, with its ensemble's spread"], "in_general": "The crystal, its elements and competing phases are relaxed in BEEF-vdW, a trained functional with an ensemble of variants (Wellendorff et al., 2012). Of our 124 nonmagnetic compounds, 65% had a measured enthalpy within one spread. BEEF-vdW's formation enthalpies were 0.18 eV per atom too shallow for insulators, 0.12 for carbides, nitrides and borides, and about right for intermetallics. The spread misses errors that all variants share, as in NiO. VASP gives the energies, their parts, forces and stresses, and ASE makes the ensemble's members from the parts. Our own scripts step the structures to their minima, take differences between phases, and work out the members' spread and shares."}, "notes": ["Energies in BEEF-vdW, by VASP. Each spread is one standard deviation over its ensemble of functionals, with the structures and densities held.", "It wasn't set against any competing phase."], "values": {"formation_energy_in_BEEF-vdW_in_eV_per_atom": -2.745, "spread_of_the_formation_energy_over_BEEF-vdW's_ensemble_in_eV_per_atom": 0.363}, "structure": {"cell": {"a": 4.204}, "sites": [["Mg", "4a", 0, 0, 0], ["O", "4b", 0.5, 0.5, 0.5]], "relaxed_in": "r²SCAN", "starting_structure": "a measured one from the Crystallography Open Database"}, "notes_on_the_results": {"notes": ["The crystal was relaxed again in BEEF-vdW, and its volume grew by 4.9%.", "Formation energy: −2.745 eV per atom, with a spread of 0.363, from hcp Mg (space group P6_3/mmc) and O₂ molecules."], "on_the_method": {"uncertainty_of_the_calculation": {"formation energy": "0.36 eV per atom"}}}, "run_times": {"this_calculation": ["VASP, BEEF-vdW single point, 2 runs (2 atoms): 10 s (6×6×6 k-mesh, light settings) and 12 s (10×10×10 k-mesh) on 16 vCPUs.", "The learned potential PET-OMat, finite-difference Hessian to precondition DFT's relaxation (2 atoms): 9 s on 4 vCPUs (AMD EPYC).", "VASP, BEEF-vdW relaxation (2 atoms, 6×6×6 k-mesh, 3 steps): 22 s on 16 vCPUs (AMD EPYC).", "VASP, BEEF-vdW single point with its error ensemble, 3 runs (2 atoms): from 11 s (10×10×10 k-mesh) to 4.4 min (1 k-point, spin-polarised) on 16 vCPUs (AMD EPYC), summing to 5.0 min.", "Together these used 93 vCPU-minutes."]}}